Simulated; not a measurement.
{"formula": "YAl3N4", "space_group": "Cm", "property": "surface energy and band edges", "of": {"face": "(0 1 0)", "termination": "YAl3N4, with YAl3N4 at 1.64 Å beneath it as cut"}, "method": {"name": "r²SCAN on a slab, with HSE06 for the band edges that are marked so", "program": "dft", "known_error": "In our tests on ten faces, ionisation energies were on average 0.4 eV off in HSE06 and 0.8 in r²SCAN, and up to 1.1 and 1.7 too low (MgO), and seven faces' affinities 0.3 and 0.4 eV off on average, and up to 0.9 and 1.2; the surface energy is untested."}, "notes": ["The band edges are the crystal's own, and leave out the face's states in the gap.", "The cut breaks 10.0 Al–N (1.91 to 2.00 Å) and 3.3 Y–N (2.12 Å) bonds per nm², for the two new faces together.", "The slab is bare and stoichiometric. A learned potential (PET-OMat) chose its cut and starting positions, from which r²SCAN relaxed it, with its middle held. A reconstruction may have been missed.", "The remaining notes are on the crystal's structure and ground state.", "The gap in r²SCAN is typically 20 to 30% too narrow, by our tests."], "caution": "Some of these results are doubtful; see the notes after them.", "values": {"surface_energy_J_per_m2": 1.16, "ionisation_energy_eV": 4.01, "electron_affinity_eV": 1.03, "ionisation_energy_hse06_eV": 4.5, "electron_affinity_hse06_eV": 0.79, "gap_at_face_eV": 2.27, "empty_surface_states_below_conduction_bottom_eV": 0.72, "tensile_surface_stress_averaged_over_directions_N_per_m": 0.3, "outer_atoms_move_out_from_slab_middle_A": {"N": {"least": -0.46, "greatest": 0.23}, "Al": {"least": -0.6, "greatest": -0.29}, "Y": 0.38}}, "structure": {"cell": {"a": 11.845, "b": 3.27, "c": 5.734, "beta": 118.32}, "sites": [["Y", "2a", 0, 0, 0], ["Al", "2a", 0.236, 0, 0.8851], ["Al", "2a", 0.4981, 0, 0.4855], ["Al", "2a", 0.7509, 0, 0.4139], ["N", "2a", 0.0531, 0, 0.6809], ["N", "2a", 0.3038, 0, 0.2897], ["N", "2a", 0.5733, 0, 0.2668], ["N", "2a", 0.7878, 0, 0.784]], "relaxed_in": "r²SCAN", "starting_structure": "an ordered model of a disordered alloy, made by putting other elements into a structure from the Materials Project or the Crystallography Open Database and relaxing it with the learned potential PET-OMat", "slab": {"atoms": 88, "thickness_A": 18.0, "surface_cell": {"a": 5.73, "b": 10.43, "gamma": 89.4}}}, "ground_state": {"method": "r²SCAN", "program": "dft", "energy_above_hull_meV_per_atom": 276, "magnetic_order": "none"}, "notes_on_the_results": {"notes": ["The surface stress isn't converged with thickness: a thinner slab gives 0.6 N/m."]}, "run_times": {"this_property": ["The learned potential PET-OMat, first guess at the structure, which DFT may not use (8 atoms): 8 s on 4 vCPUs (Intel Xeon).", "The learned potential PET-OMat, screening and relaxations of candidate slabs, 4 runs (at most 128 atoms): from 56 s (1 face) to 3.2 min (14 faces) on 16 vCPUs, summing to 6.3 min.", "r²SCAN relaxation in a fixed cell (56 atoms, 6 k-points, cell with vacuum, 6 steps): 60 s on 4 vCPUs (AMD EPYC 9R45).", "r²SCAN relaxation in a fixed cell, 5 runs (cell with vacuum): from 15 s (24 atoms, 15 k-points, 6 steps) to 58 s (88 atoms, 9 k-points, 6 steps) on 16 vCPUs (AMD EPYC), summing to 3.3 min.", "r²SCAN relaxation in a fixed cell (56 atoms, 9 k-points, cell with vacuum, 6 steps): 4 s on one H100 GPU.", "r²SCAN single point, 16 runs: from 8 s (56 atoms, 6 k-points, cell with vacuum) to 65 s (32 atoms, 153 k-points, cell with vacuum) on 16 vCPUs, summing to 7.2 min.", "r²SCAN single point, 4 runs (8 atoms): from 7 s (140 k-points) to 13 s (135 k-points) on 4 vCPUs, summing to 35 s.", "r²SCAN single point with band energies, 2 runs (88 atoms, cell with vacuum): 73 s (9 k-points, bands at 20 k-points) and 77 s (8 k-points, bands at 22 k-points) on 16 vCPUs (AMD EPYC).", "r²SCAN single point with band energies, 2 runs (8 atoms, bands at 1 k-point): 5 s (80 k-points) and 6 s (108 k-points) on 4 vCPUs (AMD EPYC).", "HSE06 single point with band energies (8 atoms, 108 k-points, bands at 2 k-points): 8 s on 16 vCPUs (AMD EPYC).", "HSE06 single point, 3 runs (cell with vacuum): from 6.4 min (56 atoms, 6 k-points) to 8.8 min (24 atoms, 28 k-points) on 16 vCPUs (AMD EPYC), summing to 23 min.", "Together these used 11 vCPU-hours and 4 s of an H100.", "These runs were for 4 cuts of its faces together."]}}